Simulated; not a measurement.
{"formula": "Ag5Zn2F12", "space_group": "C2/m", "property": "relaxed structure and formation energy", "method": {"name": "r²SCAN", "program": "dft", "known_error": "On oxides and halides in our tests, it missed measured formation enthalpies by 0.07 eV per atom and volumes by 1% on average. Its competing phases and elements may have used any of our builds. Put on one zero, their energies agreed within 0.13 meV per atom in nine of ten, but about one magnetic run in fifty ended in another state."}, "notes": ["The hull is built from a list of measured and predicted phases of these elements, in the same method. Most of those were relaxed by a learned potential and then loosely by DFT, which in a few left the potential's cell as it was.", "In our tests the cohesive energies of 22 transition metals missed by 0.4 eV per atom on average, and a compound carries its elements' errors in proportion.", "A label such as Ag1 counts that element's sites, in the structure's order.", "The formation energy is relative to fcc Ag, hcp Zn and F₂ molecules.", "Our list of phases has no other structure of this formula, so none was compared.", "Its gap is called direct or indirect in the zone of the magnetic cell, which is twice as large as the crystal's primitive cell and folds its bands.", "r²SCAN can choose the wrong magnetic order, or give one to a crystal that really has none."], "caution": "Some of these results are doubtful; see the notes after them.", "structure": {"cell": {"a": 12.409, "b": 6.036, "c": 7.321, "beta": 104.73}, "sites": [["Ag", "2a", 0, 0, 0], ["Ag", "4i", 0.2925, 0, 0.6526], ["Ag", "4i", 0.3297, 0, 0.1276], ["Zn", "4h", 0, 0.2434, 0.5], ["F", "4i", 0.0391, 0, 0.3457], ["F", "4i", 0.4757, 0, 0.6664], ["F", "8j", 0.1331, 0.2405, 0.0442], ["F", "8j", 0.1634, 0.2683, 0.6477]], "relaxed_in": "r²SCAN", "before_relaxation": {"source": "a calculated one from the Alexandria database", "space_group": "C2/m", "cell": {"a": 12.59, "b": 6.175, "c": 7.616, "beta": 104.45}, "sites": [["Ag", "2a", 0, 0, 0], ["Ag", "4i", 0.2932, 0, 0.6814], ["Ag", "4i", 0.3352, 0, 0.1354], ["Zn", "4h", 0, 0.2416, 0.5], ["F", "4i", 0.0367, 0, 0.3457], ["F", "4i", 0.4703, 0, 0.6567], ["F", "8j", 0.1299, 0.2458, 0.0382], ["F", "8j", 0.1636, 0.2647, 0.6504]]}}, "values": {"formation_energy_eV_per_atom": -1.664, "energy_above_hull_meV_per_atom": 32, "cohesive_energy_eV_per_atom": 3.13, "band_gap_eV": 0.37, "gap_is_direct": true, "least_direct_gap_eV": 0.37, "density_g_per_cm3": 5.62, "volume_Å3_per_atom": 13.96, "magnetic_order": "antiferromagnetic", "kind_of_order_is_decided_in_this_method": false, "net_moment_μB_per_formula_unit": 0.0, "dimensions_of_bonding": 3, "is_polar": false, "nearest_neighbours_Å": {"Zn–F": 1.99, "Ag–F": 2.13}, "neighbours": {"Ag1": "6 F (4 at 2.16 and 2 at 2.45 Å) [AgF₆ octahedron, uneven bonds, angles 84 to 96°]", "Ag2": "7 F (3 at 2.25 to 2.27 and 4 at 2.68 to 2.78 Å)", "Ag3": "7 F (4 at 2.13 to 2.14 and 3 at 2.50 to 2.77 Å)", "Zn": "6 F (2 at 1.99, 2 at 2.04 and 2 at 2.05 Å) [ZnF₆ octahedron, angles 81 to 97°]", "F1": "2 Zn at 1.99 Å (95° apart) and 1 Ag at 2.45 Å", "F2": "2 Zn at 2.04 Å (99° apart) and 2 Ag at 2.25 and 2.50 Å", "F3": "4 Ag (2 at 2.13 to 2.16 and 2 at 2.68 to 2.77 Å, the nearest two 133° apart)", "F4": "1 Zn at 2.05 Å and 3 Ag (1 at 2.14, 1 at 2.27 and 1 at 2.78 Å)"}, "shortest_distances_of_other_pairs_Å": {"Zn–Zn": 2.94, "Ag–Zn": 3.37, "Ag–Ag": 3.39}, "lowest_mixture_of_other_formulas": [{"formula": "AgZnF3", "space_group": "R-3c", "share_of_atoms": 0.526, "formation_energy_eV_per_atom": -2.028, "structure_is_by_analogy": true}, {"formula": "AgF2", "space_group": "Pbca", "share_of_atoms": 0.474, "formation_energy_eV_per_atom": -1.328, "structure_is_from": "the Materials Project"}], "energy_above_that_mixture_meV_per_atom": 32}, "notes_on_the_results": {"notes": ["DFT reaches this structure both by itself and after a learned potential has taken the relaxation's first steps. No distortion of lower symmetry was looked for, except any that an order of spins or orbitals brings, so the crystal may be unstable against one.", "The lowest orders that were compared lie within 1 meV per magnetic atom of each other, so in this method the crystal would order only below about 10 K, if at all, unless other pairs of spins couple more strongly.", "Through its 6 F, Ag1 shares edges with 2 Ag, and corners with 8 Ag (Ag–F–Ag 127 to 133°) and 4 Zn. Through its 7 F, Ag2 shares edges with 6 Ag and 2 Zn, and corners with 3 Ag and 2 Zn. Through its 7 F, Ag3 shares edges with 7 Ag and 2 Zn, and corners with 3 Ag. Through its 6 F, Zn shares edges with 4 Ag and 2 Zn, and corners with 4 Ag.", "The relaxed crystal is itself among the listed phases, one from Alexandria.", "The magnetic order is undecided, since the lowest states are too close to rank with confidence.", "Without a U, the gap in r²SCAN of a compound with moments on an open d shell can be several times too narrow."]}, "run_times": {"relaxation_and_ground_state": ["The learned potential PET-MAD, first guess at the structure, which DFT may not use (19 atoms): 20 s on 4 vCPUs (Intel Xeon).", "r²SCAN single point (19 atoms, 48 k-points, spin-polarised): 48 s on 4 vCPUs (AMD EPYC).", "r²SCAN single point, 5 runs (spin-polarised, light settings): from 25 s (19 atoms, 120 k-points) to 50 s (38 atoms, 36 k-points) on 16 vCPUs (AMD EPYC), summing to 3.0 min.", "r²SCAN relaxation, 5 runs (spin-polarised): from 22 s (19 atoms, 60 k-points, 7 steps) to 49 s (38 atoms, 45 k-points, 8 steps) on 16 vCPUs (AMD EPYC), summing to 2.9 min.", "r²SCAN single point, 61 runs: from 7 s (19 atoms, 120 k-points, light settings) to 70 s (38 atoms, 192 k-points, spin-polarised) on 16 vCPUs (AMD EPYC), summing to 20 min.", "r²SCAN single point, 2 runs (19 atoms): 14 s (72 k-points, light settings) and 19 s (36 k-points, spin-polarised) on 4 vCPUs (AMD EPYC).", "r²SCAN single point with band energies, 2 runs (38 atoms, 72 k-points, spin-polarised): 41 s (bands at 42 k-points) and 68 s (bands at 91 k-points) on 16 vCPUs (AMD EPYC).", "Together these used 7.4 vCPU-hours."]}}